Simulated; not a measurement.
{"formula": "Dy4FeGa12", "space_group": "Im-3m", "property": "relaxed structure and formation energy", "method": {"name": "r²SCAN", "program": "our DFT code", "known_error": "On magnetic metals in our tests, it missed measured formation enthalpies by 0.08 eV per atom and volumes by 2% on average. Its competing phases and elements may have used one too. Put on one zero, their energies agreed within 0.13 meV per atom in nine of ten, but about one magnetic run in fifty ended in another state."}, "notes": ["A learned potential took the relaxation's first steps, and DFT finished it. No distortion of lower symmetry was looked for, except any that an order of spins or orbitals brings, so the crystal may be unstable against one.", "The hull is built from a list of measured and predicted phases of these elements, in the same method. Most of those were relaxed by a learned potential and then loosely by DFT, which in a few left the potential's cell as it was.", "The states at the Fermi level are averaged over about 0.1 eV.", "A label such as Ga1 counts that element's sites, in the structure's order.", "Our list of phases has no other structure of this formula, so none was compared.", "Dy is calculated as trivalent, with its 4f electrons held in the core, so their moment and levels are left out. Its PAW file is pslibrary's, regenerated with an added f projector that was set by agreement with VASP.", "Holding 4f in the core leaves false steps in formation energy from one lanthanide to the next. The energy above the hull mostly cancels these steps. r²SCAN puts the magnetic metals Cr, Fe and Co too low in energy beside many of their compounds, so one that has been made can seem unstable, most of all where that element is among its competing phases. In our tests, the formation energies of CoSb, Co₂P, Zr₂Co, HfCo₂, FeGe, FeSi and Cr₃Si lay about 0.1 to 0.2 eV per atom above measured ones, but those of Pt's alloys with Cr or Fe (CrPt₃, FePt, FePt₃ and Fe₃Pt) lay about as far below. A frozen 4f shell overstates the lanthanides' contraction. In our r²SCAN tests against measured cells, insulators' volumes were typically 2% too large with Pr or Nd and 1 to 2% too small with Dy to Tm, against 0.5% too large with Y, La or Lu.", "r²SCAN can give a metal moments that are too large, or that the real one lacks, and can choose the wrong order."], "values": {"formation_energy_eV_per_atom": -0.567, "energy_above_hull_meV_per_atom": 5, "band_gap_eV": 0.0, "states_at_fermi_level_per_eV_per_atom": 0.25, "unenhanced_sommerfeld_coefficient_mJ_per_K2_per_mol_of_atoms": 0.59, "density_g_per_cm3": 8.27, "volume_Å3_per_atom": 18.23, "magnetic_order_without_4f_moments": "ferromagnetic", "kind_of_order_is_decided_in_this_method": true, "net_moment_without_4f_moments_μB_per_formula_unit": 1.89, "dimensions_of_bonding": 3, "is_polar": false, "nearest_neighbours_Å": {"Fe–Ga": 2.47, "Ga–Ga": 2.79, "Dy–Ga": 3.01}, "neighbours": {"Dy": "12 Ga (6 at 3.01 and 6 at 3.03 Å) [cuboctahedron]", "Fe": "6 Ga at 2.47 Å [octahedron]", "Ga1": "8 Ga (4 at 2.79 and 4 at 3.01 Å) and 4 Dy at 3.01 Å [cuboctahedron]", "Ga2": "1 Fe at 2.47 Å, 4 Ga at 2.79 Å and 4 Dy at 3.03 Å"}, "shortest_distances_of_other_pairs_Å": {"Dy–Fe": 3.69}, "lowest_mixture_of_other_formulas": [{"formula": "DyFeGa5", "space_group": "P4/mmm", "share_of_atoms": 0.412, "formation_energy_eV_per_atom": -0.394, "structure_is_by_analogy": true}, {"formula": "DyGa2", "space_group": "P6/mmm", "share_of_atoms": 0.353, "formation_energy_eV_per_atom": -0.769, "structure_is_from": "the Materials Project"}, {"formula": "DyGa3", "space_group": "P6_3/mmc", "share_of_atoms": 0.235, "formation_energy_eV_per_atom": -0.59, "structure_is_from": "the Materials Project"}], "energy_above_that_mixture_meV_per_atom": 5}, "measured": ["Measured at 298 K: a = 8.535 Å (Drake et al., Inorganic Chemistry, 2009; COD 4314513). The relaxed volume is 0.3% smaller. In the measured cell, the relaxed fractional coordinates put every atom within 0.06 Å of its measured place.", "The measured magnetic order of its Dy atoms is antiferromagnetic, by magnetic susceptibility, on a flux-grown sample, at low temperature (Drake et al., Inorganic Chemistry, 2010). The calculation holds the 4f electrons of Dy in the core, and so leaves out their moments.", "The measured Néel temperature of its Dy atoms is 18.5 K, from the magnetic susceptibility's maximum, on a flux-grown sample (Drake et al., Inorganic Chemistry, 2010). The calculation holds the 4f electrons of Dy in the core, and so leaves out their moments.", "A real order can be non-collinear, or repeat over a longer distance than any of the few arrangements that are calculated.", "Measured: volume 18.29 Å³/atom (298 K, diffraction)."], "structure": {"cell": {"a": 8.526}, "sites": [["Dy", "8c", 0.25, 0.25, 0.25], ["Fe", "2a", 0, 0, 0], ["Ga", "12d", 0.25, 0, 0.5], ["Ga", "12e", 0.2895, 0, 0]], "relaxed_in": "r²SCAN", "before_relaxation": {"source": "a measured one from the Crystallography Open Database", "space_group": "Im-3m", "cell": {"a": 8.535}, "sites": [["Dy", "8c", 0.25, 0.25, 0.25], ["Fe", "2a", 0, 0, 0], ["Ga", "12d", 0.25, 0, 0.5], ["Ga", "12e", 0.2828, 0, 0]]}}, "notes_on_the_results": {"notes": ["The formation energy is relative to hcp Dy (taken without spin, though weak 5d moments would lower it by about 20 meV per atom), ferromagnetic bcc Fe and α-Ga.", "The relaxed crystal is itself among the listed phases, one from the Materials Project, and the Materials Project or the COD lists a sample in its space group."]}, "run_times": {"relaxation_and_ground_state": ["The learned potential PET-OMat, first guess at the structure, which DFT may not use (17 atoms): 9 s on 4 vCPUs (AMD EPYC).", "Our DFT code, r²SCAN single point, 4 runs (17 atoms): from 14 s (3×3×3 k-mesh, spin-polarised) to 23 s (6×6×6 k-mesh, spin-polarised, light settings) on 4 vCPUs (AMD EPYC), summing to 69 s.", "Our DFT code, r²SCAN single point, 10 runs (spin-polarised): from 9 s (17 atoms, 6×6×6 k-mesh, light settings) to 2.1 min (68 atoms, 64 k-points, light settings) on 16 vCPUs (AMD EPYC), summing to 6.2 min.", "Our DFT code, r²SCAN relaxation, 2 runs (spin-polarised): 13 s (17 atoms, 5×5×5 k-mesh, 4 steps) and 88 s (34 atoms, 75 k-points, 5 steps) on 16 vCPUs (AMD EPYC).", "Our DFT code, r²SCAN relaxation, 2 runs (34 atoms, spin-polarised): 10 min (75 k-points, 6 steps) and 10 min (144 k-points, 4 steps) on 32 vCPUs (AMD EPYC).", "Our DFT code, r²SCAN single point, 2 runs (34 atoms, 144 k-points, spin-polarised): 6.8 to 7.2 min each on 16 vCPUs (AMD EPYC).", "Our DFT code, r²SCAN single point with band energies (17 atoms, 256 k-points, bands at 47 k-points, spin-polarised): 20 s on 16 vCPUs (AMD EPYC).", "Together these used 17 vCPU-hours."]}}